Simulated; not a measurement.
{"material": "amorphous Si₀.₇Y₀.₃O₁.₈₅ on InAlAs₂", "family": "amorphous insulators on silicon, germanium and other cubic channels", "design": {"channel": "InAlAs2", "host": "Si", "guest": "Y", "share": 0.3, "nitrogen": 0}, "what": "one cell of amorphous Si₀.₇Y₀.₃O₁.₈₅", "formula": "Y12O74Si28", "method": "Quenched from the melt with the learned potential PET-MAD, which also gave the vibrations, and relaxed with its cell in r²SCAN (our DFT code). The gap with vibrations is from one snapshot, so its difference from the gap at rest is noisy. A gap is at Γ. It passes over one filled level for every 20 anions, and up to as many empty ones that are spread over fewer than ten atoms. The optical permittivity is from r²SCAN in VASP.", "check_against_measurements": {"summary": "This method failed its check, against internal photoemission from one group on 12 channels and photoemission from seven groups on silicon. Between channels, a change in the insulator's conduction edge over the channel's valence edge was 0.68 eV off (root mean square), where 0.5 was allowed and predicting no change gives 0.70. A change of insulator was 0.69 eV off for electrons, against 0.64, and 0.87 for holes, against 0.92. Without silica, both were about twice as far off as predicting no change. Against internal photoemission, the conduction edges of insulators other than silica lay 0.5 eV too low on silicon, on average, and 0.5 eV too high on germanium. Barriers for holes were 0.7 eV too high on average, and Al₂O₃'s and HfO₂'s on silicon 0.9 to 2.3 eV too high. Nine of the alloy channels weren't compared, SiGe among them. The channel's gap, which the barrier for electrons subtracts, is unchecked, as are the density, the permittivity and the bonds.", "properties": {}}, "caveats": ["By our own rule, a cell is partly crystallised if its cations' strongest Bragg peak is over half a perfect crystal's. Glassy ones have 0.15 to 0.4 of it, and some lie between.", "The hybrid's gaps of these glasses can miss those of real films by about 2 eV either way. Silica's is 9.9 eV against a measured 8.9 (Afanas'ev and Stesmans, 2000)."], "quench_ps": 13.8, "partly_crystallised": false, "density_g_cm3": 3.092, "optical_permittivity_zz": 2.58, "gap_ev": {"r2scan": 5.313, "hse06": 6.403, "dielectric_dependent_pbe0": 8.517, "dielectric_dependent_pbe0_with_vibrations": 8.116}, "cations": {"Si": {"anions_around": 4.0, "median_bond_angstrom": 1.619}, "Y": {"anions_around": 6.417, "median_bond_angstrom": 2.324}}, "largest_force_left_ev_angstrom": 0.024, "structure_from_learned_potential": {"lattice_angstrom": [[11.86, 0.0, 0.0], [0.0, 11.86, 0.0], [0.0, 0.0, 11.86]], "sites_fractional": [["O", 0.599, 0.6214, 0.9259], ["O", 0.7157, 0.2049, 0.3639], ["O", 0.0856, 0.4881, 0.5449], ["Si", 0.8332, 0.8342, 0.9909], ["Si", 0.2098, 0.1824, 0.6095], ["O", 0.014, 0.8545, 0.7061], ["O", 0.869, 0.519, 0.5764], ["Si", 0.2252, 0.8259, 0.9971], ["Si", 0.5053, 0.4607, 0.4862], ["O", 0.1799, 0.1641, 0.0604], ["Si", 0.9676, 0.4238, 0.5753], ["O", 0.2239, 0.8458, 0.8622], ["O", 0.4991, 0.7374, 0.6941], ["Si", 0.7842, 0.5431, 0.681], ["Si", 0.6403, 0.1789, 0.7478], ["Si", 0.5612, 0.4014, 0.7031], ["Y", 0.3319, 0.7025, 0.8086], ["O", 0.2253, 0.1575, 0.4692], ["Si", 0.4374, 0.8147, 0.5995], ["O", 0.7625, 0.2353, 0.7639], ["O", 0.9623, 0.3232, 0.485], ["O", 0.3883, 0.5454, 0.9069], ["Y", 0.1342, 0.4033, 0.7897], ["Si", 0.0809, 0.1987, 0.1473], ["O", 0.2717, 0.6986, 0.0058], ["O", 0.7009, 0.8032, 0.9993], ["O", 0.2135, 0.582, 0.703], ["Si", 0.7637, 0.7722, 0.5669], ["O", 0.6873, 0.7569, 0.4568], ["Y", 0.9142, 0.1756, 0.6299], ["O", 0.4729, 0.8315, 0.8993], ["O", 0.9499, 0.519, 0.0925], ["O", 0.5564, 0.4187, 0.8391], ["O", 0.4926, 0.8114, 0.125], ["O", 0.2042, 0.3167, 0.6154], ["Y", 0.6361, 0.7741, 0.8234], ["Si", 0.7772, 0.0855, 0.3881], ["O", 0.5858, 0.3569, 0.4547], ["O", 0.7211, 0.3711, 0.0365], ["O", 0.3997, 0.4644, 0.4028], ["O", 0.0796, 0.703, 0.5658], ["O", 0.2011, 0.4484, 0.3127], ["O", 0.6795, 0.0012, 0.4483], ["Si", 0.9112, 0.6447, 0.1272], ["O", 0.2155, 0.2721, 0.8657], ["O", 0.4936, 0.1823, 0.362], ["O", 0.3165, 0.3423, 0.0574], ["O", 0.337, 0.961, 0.3724], ["O", 0.1075, 0.8464, 0.0621], ["O", 0.6471, 0.0864, 0.6489], ["Y", 0.1317, 0.3139, 0.4078], ["Si", 0.9088, 0.0126, 0.1744], ["O", 0.3124, 0.8333, 0.646], ["O", 0.0557, 0.3338, 0.1374], ["Y", 0.1552, 0.0004, 0.3644], ["O", 0.5497, 0.6971, 0.29], ["O", 0.3089, 0.0991, 0.6552], ["O", 0.142, 0.4886, 0.9827], ["O", 0.7885, 0.6451, 0.1816], ["Si", 0.6394, 0.9763, 0.5751], ["Si", 0.0776, 0.8209, 0.1927], ["O", 0.8463, 0.8669, 0.8578], ["Si", 0.5721, 0.6937, 0.421], ["O", 0.5043, 0.9397, 0.5761], ["O", 0.8816, 0.0966, 0.4696], ["O", 0.32, 0.9112, 0.0525], ["O", 0.8613, 0.9385, 0.072], ["O", 0.042, 0.0005, 0.854], ["O", 0.0075, 0.9351, 0.2376], ["O", 0.0926, 0.1258, 0.6514], ["O", 0.6807, 0.4548, 0.6661], ["O", 0.5274, 0.4674, 0.0629], ["Si", 0.2909, 0.5375, 0.3589], ["Si", 0.94, 0.9454, 0.7879], ["Si", 0.5054, 0.1333, 0.9734], ["Y", 0.404, 0.0847, 0.4795], ["O", 0.5489, 0.233, 0.0542], ["O", 0.0893, 0.9193, 0.5127], ["Si", 0.0178, 0.8224, 0.5722], ["Y", 0.2937, 0.5193, 0.0778], ["O", 0.7026, 0.8735, 0.6401], ["Si", 0.6045, 0.3491, 0.0981], ["O", 0.5819, 0.5722, 0.4769], ["Si", 0.2716, 0.2377, 0.9844], ["O", 0.9092, 0.7242, 0.0143], ["O", 0.7445, 0.6752, 0.6629], ["O", 0.9702, 0.3621, 0.698], ["Si", 0.4546, 0.8915, 0.0215], ["Y", 0.1805, 0.9696, 0.732], ["O", 0.3248, 0.6185, 0.2539], ["Si", 0.517, 0.5131, 0.9295], ["O", 0.5212, 0.0103, 0.0302], ["O", 0.3738, 0.1503, 0.9484], ["O", 0.2527, 0.6076, 0.4721], ["O", 0.8674, 0.0247, 0.7094], ["O", 0.5534, 0.2674, 0.6893], ["O", 0.9838, 0.3618, 0.9281], ["O", 0.1141, 0.1737, 0.2784], ["Y", 0.3753, 0.8022, 0.2752], ["O", 0.6008, 0.3449, 0.2342], ["O", 0.8105, 0.0323, 0.2657], ["O", 0.9652, 0.126, 0.1253], ["Si", 0.0335, 0.4261, 0.0373], ["Si", 0.5958, 0.2686, 0.3494], ["Si", 0.1637, 0.5982, 0.5762], ["O", 0.0071, 0.7056, 0.2076], ["O", 0.1875, 0.8302, 0.2703], ["O", 0.4572, 0.7588, 0.4715], ["Y", 0.8125, 0.3716, 0.8815], ["O", 0.8887, 0.8018, 0.5294], ["O", 0.8284, 0.5352, 0.8063], ["O", 0.5846, 0.1291, 0.8607], ["O", 0.4671, 0.4536, 0.6196], ["Y", 0.6261, 0.6761, 0.1182]]}, "structure_after_r2scan": {"lattice_angstrom": [[11.87, 0.081, 0.656], [0.081, 11.976, 0.464], [0.656, 0.464, 11.53]], "sites_fractional": [["O", 0.6154, 0.6237, 0.935], ["O", 0.755, 0.2225, 0.3929], ["O", 0.1282, 0.4792, 0.575], ["Si", 0.7965, 0.8387, 0.003], ["Si", 0.226, 0.1892, 0.5928], ["O", 0.9655, 0.8115, 0.7171], ["O", 0.9091, 0.5078, 0.5633], ["Si", 0.1959, 0.8205, 0.9907], ["Si", 0.5134, 0.4644, 0.4781], ["O", 0.164, 0.2007, 0.0116], ["Si", 0.0086, 0.4137, 0.5697], ["O", 0.1954, 0.8314, 0.8509], ["O", 0.5058, 0.7429, 0.7067], ["Si", 0.8034, 0.5285, 0.6625], ["Si", 0.652, 0.1748, 0.7563], ["Si", 0.5822, 0.4053, 0.6948], ["Y", 0.3321, 0.7024, 0.8173], ["O", 0.2574, 0.2108, 0.4483], ["Si", 0.4511, 0.8219, 0.6077], ["O", 0.7816, 0.2163, 0.7474], ["O", 0.0202, 0.3288, 0.4682], ["O", 0.4106, 0.5632, 0.9299], ["Y", 0.16, 0.4073, 0.7806], ["Si", 0.0672, 0.1906, 0.1216], ["O", 0.2576, 0.7003, 0.0103], ["O", 0.6628, 0.8152, 0.0219], ["O", 0.2351, 0.5905, 0.7025], ["Si", 0.7695, 0.7672, 0.5568], ["O", 0.6937, 0.7568, 0.4522], ["Y", 0.9314, 0.1698, 0.6035], ["O", 0.4594, 0.8476, 0.8988], ["O", 0.8998, 0.5116, 0.1109], ["O", 0.5708, 0.4362, 0.8285], ["O", 0.4281, 0.8116, 0.1282], ["O", 0.2374, 0.2898, 0.6717], ["Y", 0.6276, 0.7859, 0.8354], ["Si", 0.8083, 0.0975, 0.3845], ["O", 0.5972, 0.3627, 0.4512], ["O", 0.7317, 0.3255, 0.0103], ["O", 0.3969, 0.4482, 0.4215], ["O", 0.0818, 0.6897, 0.5689], ["O", 0.2173, 0.476, 0.3038], ["O", 0.7206, 0.0139, 0.4679], ["Si", 0.8631, 0.6384, 0.1434], ["O", 0.2636, 0.3896, 0.9213], ["O", 0.541, 0.1692, 0.3775], ["O", 0.2791, 0.3247, 0.1389], ["O", 0.2988, 0.9618, 0.3603], ["O", 0.0747, 0.826, 0.0668], ["O", 0.6352, 0.0641, 0.6869], ["Y", 0.1581, 0.3059, 0.3184], ["Si", 0.8942, 0.008, 0.161], ["O", 0.3207, 0.8381, 0.6497], ["O", 0.0206, 0.3177, 0.1527], ["Y", 0.1107, 0.9843, 0.3584], ["O", 0.5495, 0.771, 0.2889], ["O", 0.3105, 0.0824, 0.6216], ["O", 0.1147, 0.515, 0.0787], ["O", 0.7346, 0.637, 0.1995], ["Si", 0.6497, 0.9783, 0.5889], ["Si", 0.0383, 0.8008, 0.205], ["O", 0.8076, 0.8806, 0.8629], ["Si", 0.5776, 0.7144, 0.4105], ["O", 0.5193, 0.9428, 0.5662], ["O", 0.9329, 0.0924, 0.4263], ["O", 0.2743, 0.9222, 0.0247], ["O", 0.8337, 0.9397, 0.0736], ["O", 0.0169, 0.9871, 0.8207], ["O", 0.9734, 0.9227, 0.2385], ["O", 0.1042, 0.1263, 0.6166], ["O", 0.7021, 0.4514, 0.6309], ["O", 0.542, 0.4421, 0.0605], ["Si", 0.3163, 0.5363, 0.3562], ["Si", 0.9155, 0.9308, 0.7695], ["Si", 0.4984, 0.1459, 0.9958], ["Y", 0.3989, 0.0747, 0.4445], ["O", 0.5434, 0.2158, 0.0949], ["O", 0.091, 0.9063, 0.5384], ["Si", 0.0085, 0.8022, 0.5812], ["Y", 0.2849, 0.5211, 0.0911], ["O", 0.7046, 0.8601, 0.6408], ["Si", 0.6192, 0.3277, 0.0974], ["O", 0.5725, 0.58, 0.4237], ["Si", 0.2767, 0.2803, 0.0096], ["O", 0.87, 0.7261, 0.0245], ["O", 0.7626, 0.6597, 0.6496], ["O", 0.9895, 0.3376, 0.6946], ["Si", 0.4116, 0.901, 0.0201], ["Y", 0.1733, 0.957, 0.7034], ["O", 0.3822, 0.6098, 0.2457], ["Si", 0.5371, 0.5152, 0.9331], ["O", 0.4703, 0.018, 0.0415], ["O", 0.3845, 0.2072, 0.9591], ["O", 0.27, 0.626, 0.4551], ["O", 0.8681, 0.0087, 0.6675], ["O", 0.5756, 0.2713, 0.6958], ["O", 0.0091, 0.3961, 0.9351], ["O", 0.1177, 0.1433, 0.2412], ["Y", 0.3463, 0.7962, 0.3043], ["O", 0.64, 0.3351, 0.232], ["O", 0.8022, 0.0603, 0.2539], ["O", 0.969, 0.109, 0.0911], ["Si", 0.0108, 0.4385, 0.0662], ["Si", 0.6303, 0.2686, 0.3602], ["Si", 0.184, 0.6027, 0.5778], ["O", 0.9524, 0.6956, 0.2241], ["O", 0.1432, 0.8081, 0.283], ["O", 0.4617, 0.7589, 0.4874], ["Y", 0.8546, 0.339, 0.8649], ["O", 0.8984, 0.7986, 0.5075], ["O", 0.8298, 0.501, 0.7922], ["O", 0.5977, 0.1436, 0.8882], ["O", 0.4862, 0.4635, 0.6198], ["Y", 0.5765, 0.6774, 0.1345]]}, "run_times": ["r²SCAN and HSE06 on the channel's crystal in our DFT code (8 atoms): 322 s on 16 vCPUs (Intel Xeon).", "melt, quench and vibrations of the glass with PET-MAD, 6 runs (114 atoms): 1,018 to 1,078 s each on 4 vCPUs (Intel Xeon).", "r²SCAN relaxation of the glass in our DFT code, 6 runs (114 atoms): 362 to 572 s each on 16 vCPUs (AMD EPYC, Intel Xeon).", "levels of the glass in our DFT code, once with HSE06 and twice with dielectric-dependent PBE0, 6 runs (114 atoms): 192 to 746 s each on 16 vCPUs (AMD EPYC, Intel Xeon).", "melt and quench of the insulator on the channel with PET-MAD, 10 runs (251 atoms): 737 to 5,309 s each on 16 vCPUs (AMD EPYC, Intel Xeon).", "r²SCAN relaxation of the stack in our DFT code, 10 runs (251 atoms): 177 to 470 s each on 16 vCPUs (AMD EPYC, Intel Xeon)."]}